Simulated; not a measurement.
{"formula": "TaZnGaAl", "space_group": "I-4m2", "property": "plasma frequency and Fermi velocity", "method": {"name": "r²SCAN", "program": "The DFT code and BoltzTraP2 26.3.1", "known_error": "In our tests on 28 metals, its plasma frequencies missed the measured ones by 13% in the median and were mostly too high, most of all in the magnets Fe and FeSn, at 1.7 and 2.6 times the measured."}, "notes": ["BoltzTraP2 interpolated the bands from 330 irreducible k-points. The sums over the Fermi surface are at 300 K, without spin–orbit coupling. The plasma frequency is Drude's, unscreened. All electrons are taken to have one mean free path λ, which isn't calculated. Correlations that make electrons heavier are left out."], "structure": {"cell": {"a": 3.761, "c": 8.702}, "sites": [["Ta", "2a", 0, 0, 0], ["Zn", "2c", 0, 0.5, 0.25], ["Ga", "2d", 0, 0.5, 0.75], ["Al", "2b", 0, 0, 0.5]], "relaxed_in": "r²SCAN", "starting_structure": "a calculated one from the Alexandria database"}, "values": {"plasma_frequency_eV": 4.66, "rms_fermi_velocity_1e5_m_per_s": 6.57, "resistivity_times_mean_free_path_1e-16_ohm_m2": 15.5, "lowest_plasma_frequency_eV": 4.61, "highest_plasma_frequency_eV": 4.76, "resistivity_times_mean_free_path_along_best_axis_1e-16_ohm_m2": 14.1, "resistivity_times_mean_free_path_along_worst_axis_1e-16_ohm_m2": 16.3}, "ground_state": {"method": "r²SCAN", "program": "dft", "energy_above_hull_meV_per_atom": 109, "magnetic_order": "none"}, "notes_on_the_results": {"notes": ["The plasma frequency is 4.61 eV in the ab plane and 4.76 along c, with a root mean square of 4.66. On their own k-mesh, these sums have 0.30 states per eV and atom at the Fermi level.", "The resistivity times λ is 16.3 × 10⁻¹⁶ Ω m² in the ab plane and 14.1 along c, with a harmonic mean of 15.5."]}, "run_times": {"this_property": ["r²SCAN single point with band energies, 3 runs (4 atoms, 864 k-points): from 11 s (bands at 114 k-points) to 20 s (bands at 320 k-points) on 4 vCPUs (Intel Xeon), summing to 48 s.", "BoltzTraP2, band interpolation and Boltzmann transport, 2 runs (4 atoms, 4 bands): 11 s (330 irreducible k-points) and 14 s (114 irreducible k-points) on 4 vCPUs (AMD EPYC).", "Together these used 4.9 vCPU-minutes."]}}